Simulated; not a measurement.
{"formula": "LaCo4B", "space_group": "P6/mmm", "property": "pair of antisites", "of": {"defect": "two of B, Co and La on each other's sites", "charge": 0}, "method": {"name": "r²SCAN supercell, relaxed in a fixed cell", "program": "dft", "known_error": "It wasn't checked against measurement; in our tests larger cells changed it by up to 0.52 eV, and may change it by more where the two atoms aren't neighbours or leave their sites."}, "notes": ["Those differ slightly, which adds to the error of any difference between the runs, and can by itself fail a check.", "An element's sites are numbered in the order in which the structure lists them.", "The remaining notes are on the crystal's structure and ground state.", "r²SCAN puts the magnetic metals Cr, Fe and Co too low in energy beside many of their compounds, so one that has been made can seem unstable, most of all where that element is among its competing phases.", "r²SCAN can give a metal moments that are too large, or that the real one lacks, and can choose the wrong order."], "caution": "The crystal's structure or ground state is in some doubt; see the notes after the results.", "values": {"energy_to_exchange_two_nearby_atoms_eV": null}, "structure": {"cell": {"a": 5.16, "c": 6.766}, "sites": [["La", "1a", 0, 0, 0], ["La", "1b", 0, 0, 0.5], ["Co", "2c", "1/3", "2/3", 0], ["Co", "6i", 0.5, 0, 0.2888], ["B", "2d", "1/3", "2/3", 0.5]], "relaxed_in": "r²SCAN", "starting_structure": "a calculated one from the Materials Project"}, "ground_state": {"method": "r²SCAN", "program": "dft", "energy_above_hull_meV_per_atom": 96, "magnetic_order": "ferromagnetic"}, "notes_on_the_results": {"notes": ["Its energy isn't settled. A pair that lies 1.39 eV above the cheapest fails a check. The relaxation of one of its forms didn't finish, and that may lie lower than the rest. In a supercell of 96 atoms that repeats every 11.1 Å, the calculation gave 1.28 eV for the exchange of B–Co2 (2.07 Å). The swap is set against the supercell relaxed without it, which lies 0.05 eV under the undistorted crystal. The cell's net moment changed by −0.06 μB. A lone swap's energy in this crystal may be very different, so nothing here counts as a value. A learned potential (PET-OMat) finds the crystal itself ready to distort, as DFT does, so DFT started from the undistorted crystal. Other minima weren't looked for, and one may be lower. Co1–La1 (3.01 Å), Co1–La1 (2.92 Å), Co2–La1 (3.23 Å), Co2–La1 (3.25 Å), B–La2 (3.00 Å) and B–La2 (2.93 Å) don't count, since on relaxing one of the two atoms goes back to its own site.", "The remaining notes are on the crystal's structure and ground state.", "A distortion to a lower symmetry strains the crystal by up to 1.4% and shifts atoms by up to 0.03 Å, which is averaged out in the structure that is given."]}, "run_times": {"this_property": ["The learned potential PET-OMat, relaxations of a supercell with an antisite pair, 2 runs (96 atoms): 62 s (15 defect positions) and 85 s (8 defect positions) on 16 vCPUs.", "r²SCAN relaxation in a fixed cell, 14 runs (96 atoms, 16 k-points, spin-polarised): from 9.3 min (11 steps) to 56 min (24 steps) on 16 vCPUs, summing to 7.1 h.", "r²SCAN relaxation in a fixed cell, 6 runs (96 atoms, 16 k-points, spin-polarised): from 22 s (16 steps) to 52 s (29 steps) on one H100 GPU, summing to 3.8 min.", "r²SCAN single point, with its SCF unconverged, 5 runs (96 atoms, 16 k-points, spin-polarised): 28 min to 1.8 h each on 16 vCPUs, summing to 4.5 h.", "r²SCAN single point, with its SCF unconverged (96 atoms, 16 k-points, spin-polarised): 2.2 min on one H100 GPU.", "r²SCAN single point, 4 runs (96 atoms, 16 k-points, spin-polarised): 42 to 87 min each on 32 vCPUs, summing to 4.5 h.", "r²SCAN single point, 4 runs (96 atoms, 16 k-points, spin-polarised): 5.6 to 11 min each on one H100 GPU, summing to 33 min.", "r²SCAN single point, 3 runs (96 atoms, 16 k-points, spin-polarised): 18 to 68 min each on 16 vCPUs, summing to 2.4 h.", "r²SCAN single point, 3 runs (spin-polarised): from 3.4 min (12 atoms, 1,176 k-points) to 8.6 min (96 atoms, 16 k-points) on 16 vCPUs, summing to 19 min.", "r²SCAN single point (12 atoms, 128 k-points, spin-polarised): 14 s on 4 vCPUs (AMD EPYC 9R45).", "r²SCAN single point, 2 runs (96 atoms, 147 k-points, spin-polarised): 19 to 29 min each on 32 vCPUs (AMD EPYC).", "r²SCAN single point (96 atoms, 147 k-points, spin-polarised): 80 s on one H100 GPU.", "r²SCAN relaxation in a fixed cell, with its SCF unconverged, 2 runs (96 atoms, 16 k-points, spin-polarised): 96 to 97 s each on one H100 GPU.", "r²SCAN relaxation in a fixed cell, with its SCF unconverged (96 atoms, 16 k-points, spin-polarised): 3.8 h on 16 vCPUs (Intel Xeon).", "r²SCAN relaxation in a fixed cell, out of memory, 2 runs (96 atoms, 16 k-points, spin-polarised): 4 s each on 32 vCPUs (Intel Xeon).", "r²SCAN relaxation in a fixed cell, unfinished (96 atoms, 16 k-points, spin-polarised): 6.3 h on 16 vCPUs (AMD EPYC).", "r²SCAN relaxation in a fixed cell, 3 runs (96 atoms, 16 k-points, spin-polarised): from 30 min (11 steps) to 63 min (29 steps) on 16 vCPUs (Intel Xeon), summing to 2.3 h.", "r²SCAN single point, 3 runs (96 atoms, spin-polarised): from 3.4 min (16 k-points) to 20 min (147 k-points) on 16 vCPUs, summing to 33 min.", "r²SCAN single point, 2 runs (96 atoms, 147 k-points, spin-polarised): 19 to 28 min each on 32 vCPUs (Intel Xeon).", "Together these used 631 vCPU-hours and 43 min of an H100.", "Its runs, timed or not, include those on the perfect crystal."]}}